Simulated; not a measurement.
{"material": "amorphous Zr₅₁Hf₂₆Ta₂₃ oxide", "family": "amorphous high-κ oxides", "design": {"base": "Zr", "second": "Ta", "second_percent": 23, "third": "Hf", "third_percent": 26, "fourth": null, "fourth_percent": 0, "nitrogen": 0}, "nominal_atomic_percent": {"Hf": 8.35, "O": 67.9, "Ta": 7.38, "Zr": 16.37}, "method": "One cell of this glass, which learned potentials quenched from the melt and DFT then relaxed. One cell's values scatter about the glass's. Springs kept the hot anions from pairing. So fast a quench leaves more disorder than a real glass has, and the composition may really crystallise or unmix. VASP then calculated the cells in r²SCAN+rVV10 at one k-point, without spin. A cell counts as relaxed if no force is over 0.15 eV/Å. A learned potential proposes how the ions follow a strain or a field, and directions in which it slides are pinned. That can leave one cell's modulus a fifth too high. The moduli are Voigt's averages, an upper bound. Neighbours are counted within 1.32 times the cation's usual distance to its three nearest anions, and their means are over the cations. The mean bond length averages each kind of bond's median. The formation energy is from the elements' crystals and molecules, whose runs had their own cutoff and k-meshes, with no correction. The electrons' responses are plain r²SCAN's. The spectrum is of independent electrons on a finer mesh, with the empty bands raised by HSE06's shift. Tauc's line is fitted where α is 30,000 to 200,000 per cm, and no gap is given where it ends well below the cells' lowest transitions. The index is at 633 nm, from ε∞ in a finite field, with that spectrum's dispersion.", "check_against_measurements": {"summary": "Against measurements on dense films and bulk glasses of oxides and oxynitrides, this method's mean error, and its root-mean-square error in a change, were: density 1% low and 5% (45 cases); Young's modulus 18% low and 21% (29 cases); index 1% high and 3% (34 cases); dielectric constant κ 3% low and 37% (76 cases); Tauc gap 13% low and 23% (31 cases, and 1 with no value). Over amorphous materials of all sorts, they were 1% high and 2% for 50 bond lengths, and 1% high and 13% for 53 coordination numbers. No formation energy or thermal conductivity was compared.", "properties": {"density": {"bar": "met", "least_change_taken_as_resolved": "12%"}, "Young's modulus": {"bar": "missed, with an error in a change of 21% (23% among films), against a bar of 11% and 64% for predicting no change", "least_change_taken_as_resolved": "26%"}, "refractive index": {"bar": "missed, with an error in a change of 4.1% among films, against a bar of 3.5% and 19% for predicting no change", "least_change_taken_as_resolved": "7%"}, "dielectric constant κ": {"bar": "missed, with an error in a change of 37% (45% among films), against a bar of 15% and 90% for predicting no change", "least_change_taken_as_resolved": "57%"}, "Tauc gap": {"bar": "missed, with an error in a change of 23%, against a bar of 9% and 39% for predicting no change", "least_change_taken_as_resolved": "26%"}, "mean bond length": {"bar": "missed, with an error in a change of 2.7% among films, against a bar of 2% and 22% for predicting no change", "least_change_taken_as_resolved": "4%"}, "mean coordination number": {"bar": "missed, with an error in a change of 13% (15% among films), against a bar of 10% and 69% for predicting no change", "least_change_taken_as_resolved": "17%"}}}, "known_limit": "In the comparison with measurements, five of nine films with much La or Zr had a calculated κ of 1.6 to 1.8 times the measured one, though two of LaLuO₃ had a third too little. So a rise in κ that comes from adding either may not be real.", "atoms_in_the_cell": {"Hf": 8, "O": 68, "Ta": 8, "Zr": 16}, "density_g_per_cm3": 7.206, "youngs_modulus_gpa": 124.919, "mean_coordination": 6.438, "mean_bond_length_angstrom": 2.09, "formation_energy_ev_per_atom": -3.5, "bulk_modulus_gpa": 112.837, "shear_modulus_gpa": 47.48, "failures": [], "structure_from_the_learned_potential": {"cubic_cell_side_angstrom": 10.836, "positions_angstrom": {"Hf": [[7.936, 3.773, 8.46], [9.723, 2.538, 3.22], [1.029, 8.438, 8.417], [2.716, 0.751, 6.552], [3.097, 8.273, 6.088], [10.485, 1.682, 6.158], [3.567, 7.794, 0.791], [1.649, 10.512, 3.143]], "O": [[5.92, 1.577, 10.792], [9.906, 7.773, 1.302], [3.495, 1.354, 10.704], [4.732, 7.376, 5.241], [2.488, 7.188, 7.788], [1.209, 0.165, 1.02], [9.271, 5.524, 5.616], [6.154, 2.952, 8.311], [3.922, 10.202, 5.588], [2.123, 6.639, 5.228], [4.674, 9.736, 3.015], [3.085, 3.46, 1.843], [7.842, 8.078, 2.803], [1.959, 8.869, 4.377], [1.427, 5.212, 9.723], [0.089, 10.041, 9.299], [4.354, 7.505, 9.666], [10.742, 3.303, 4.888], [1.71, 8.144, 10.356], [7.89, 6.114, 0.485], [5.741, 1.322, 2.932], [0.776, 2.163, 2.653], [3.935, 1.808, 5.059], [6.469, 4.399, 5.791], [4.551, 5.399, 7.42], [6.588, 9.639, 4.555], [9.148, 1.182, 4.57], [6.578, 0.964, 5.694], [6.283, 5.861, 3.297], [3.808, 2.159, 7.51], [10.114, 7.396, 9.499], [7.587, 9.355, 7.163], [2.122, 9.775, 7.315], [9.985, 4.559, 1.27], [8.401, 4.174, 3.246], [1.63, 4.942, 3.522], [1.129, 1.913, 7.494], [4.24, 9.632, 0.055], [8.989, 9.869, 0.096], [7.543, 5.771, 7.929], [4.274, 4.12, 4.065], [3.825, 5.788, 0.423], [0.582, 2.624, 10.294], [3.093, 0.964, 2.626], [9.493, 0.132, 6.943], [1.341, 0.847, 5.012], [8.664, 2.081, 1.635], [10.743, 6.932, 3.855], [3.803, 3.741, 9.542], [7.222, 7.063, 5.311], [7.956, 3.3, 10.373], [6.723, 10.258, 1.134], [1.425, 6.44, 1.518], [9.184, 9.224, 4.838], [8.188, 0.816, 9.153], [9.689, 4.834, 9.239], [6.188, 4.0, 1.456], [5.698, 7.778, 1.358], [3.799, 6.907, 2.795], [2.05, 8.777, 1.99], [0.444, 5.282, 7.271], [2.397, 3.861, 5.81], [6.984, 8.795, 9.587], [10.361, 8.08, 7.13], [9.494, 2.959, 7.472], [4.925, 8.468, 7.461], [10.529, 9.912, 2.657], [4.891, 0.151, 8.647]], "Ta": [[7.569, 5.288, 4.627], [4.711, 2.112, 9.272], [1.92, 7.062, 3.279], [5.241, 0.326, 4.422], [7.979, 10.459, 5.713], [9.662, 8.358, 3.284], [8.027, 4.364, 1.103], [5.18, 9.23, 9.203]], "Zr": [[3.344, 5.71, 9.221], [4.587, 4.871, 2.16], [4.804, 0.384, 1.356], [10.794, 6.03, 0.178], [7.598, 8.24, 0.729], [0.566, 5.233, 5.26], [0.261, 9.377, 0.441], [8.918, 9.921, 8.717], [2.46, 3.028, 3.802], [5.937, 6.81, 6.861], [1.878, 2.082, 0.809], [4.363, 3.707, 6.121], [5.784, 7.957, 3.516], [7.814, 0.906, 0.277], [9.578, 6.352, 7.709], [0.45, 3.617, 8.629]]}}, "structure_relaxed_by_dft": {"cubic_cell_side_angstrom": 10.771, "positions_angstrom": {"Hf": [[8.267, 2.988, 9.008], [9.691, 2.583, 3.106], [1.006, 8.437, 8.372], [2.972, 0.735, 6.653], [3.08, 8.24, 5.982], [10.612, 1.585, 6.119], [3.659, 7.85, 0.721], [1.744, 10.438, 3.147]], "O": [[5.964, 1.208, 10.441], [9.787, 7.71, 1.38], [3.551, 1.499, 10.667], [4.683, 7.364, 5.041], [2.416, 7.163, 7.692], [1.396, 0.071, 1.01], [9.17, 5.291, 5.553], [6.333, 3.13, 8.649], [3.896, 10.168, 5.402], [2.088, 6.6, 5.196], [4.599, 9.64, 2.818], [2.883, 3.438, 1.779], [7.769, 8.127, 2.744], [1.943, 8.771, 4.301], [1.313, 5.202, 9.745], [0.127, 9.989, 9.302], [4.446, 7.532, 9.493], [0.131, 3.206, 4.754], [1.856, 8.172, 10.212], [7.994, 6.023, 0.475], [5.87, 1.329, 2.67], [0.846, 2.015, 2.609], [3.842, 1.899, 5.008], [6.302, 4.612, 5.834], [4.429, 5.449, 7.357], [6.469, 9.764, 4.462], [9.061, 1.37, 4.727], [6.404, 1.249, 5.412], [6.55, 5.662, 2.891], [4.198, 2.288, 7.312], [10.145, 7.225, 9.642], [7.23, 10.003, 7.231], [2.069, 9.692, 7.18], [9.669, 4.334, 1.721], [7.925, 3.69, 3.354], [1.63, 4.945, 3.488], [1.408, 1.866, 7.478], [4.278, 9.633, 10.67], [8.983, 9.732, 0.038], [7.444, 6.405, 7.863], [4.208, 4.131, 3.948], [3.667, 5.843, 0.327], [0.425, 2.615, 10.22], [3.275, 0.958, 2.751], [9.504, 0.122, 6.875], [1.449, 0.797, 4.984], [9.067, 1.169, 1.982], [10.618, 6.91, 3.947], [3.505, 3.701, 9.279], [7.148, 7.006, 5.015], [8.006, 2.985, 0.231], [6.716, 10.054, 1.184], [1.181, 6.338, 1.526], [8.977, 9.291, 4.845], [8.47, 1.013, 9.263], [9.51, 4.643, 9.313], [5.804, 3.993, 0.989], [5.688, 7.661, 1.268], [3.756, 6.813, 2.7], [2.07, 8.631, 1.926], [0.362, 5.31, 7.29], [2.308, 3.935, 5.852], [6.985, 8.891, 9.469], [9.929, 8.209, 7.422], [9.73, 2.851, 7.506], [4.888, 8.468, 7.259], [10.589, 9.782, 2.693], [4.405, 0.208, 8.378]], "Ta": [[7.539, 5.181, 4.606], [4.722, 2.193, 9.178], [1.879, 6.976, 3.216], [5.09, 0.484, 4.184], [7.831, 10.708, 5.588], [9.562, 8.359, 3.362], [7.587, 4.485, 1.458], [5.182, 9.266, 8.961]], "Zr": [[3.216, 5.779, 9.109], [4.326, 4.812, 2.016], [4.801, 0.368, 1.212], [10.481, 5.766, 0.343], [7.622, 8.183, 0.665], [0.566, 5.191, 5.283], [0.333, 9.202, 0.485], [8.883, 9.859, 8.568], [2.321, 2.958, 3.822], [5.878, 6.735, 6.707], [1.781, 2.032, 0.731], [4.292, 3.846, 5.991], [5.772, 7.981, 3.398], [7.888, 0.747, 0.509], [9.401, 6.287, 7.93], [0.681, 3.59, 8.522]]}}, "run_times": ["melt and quench on the learned potential PET-MAD-S 1.6 (with VASP's single points, to correct its pressure), 6 runs (99 to 100 atoms): 6,389 to 7,839 s each on 4 vCPUs (AMD EPYC).", "r²SCAN+rVV10 relaxation in VASP, 6 runs (99 to 100 atoms): 456 to 2,098 s each on 16 vCPUs (AMD EPYC).", "r²SCAN response to a field in VASP, 4 runs (99 to 100 atoms): 1,961 to 2,355 s each on 16 vCPUs (AMD EPYC).", "r²SCAN+rVV10 force constants in VASP, 4 runs (99 to 100 atoms): 491 to 832 s each on 16 vCPUs (AMD EPYC, Intel Xeon).", "r²SCAN+rVV10 elastic constants in VASP, with no result: 1,057 s on 16 vCPUs (AMD EPYC).", "HSE06 levels in VASP, 4 runs (99 to 100 atoms): 148 to 359 s each on 16 vCPUs (AMD EPYC).", "r²SCAN optical spectrum in VASP, 4 runs (99 to 100 atoms): 478 to 1,017 s each on 16 vCPUs (AMD EPYC).", "r²SCAN+rVV10 elastic constants in VASP, 5 runs (99 to 100 atoms): 684 to 1,179 s each on 16 vCPUs (AMD EPYC, Intel Xeon)."]}